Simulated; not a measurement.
{"formula": "CoNiPt2", "space_group": "Pmmm", "property": "magnetic ground state among collinear orders", "method": {"name": "r²SCAN", "program": "dft", "known_error": "On metals of V to Ni other than oxides and halides in our tests, it told rightly whether a magnet has a net moment or is an antiferromagnet in 82 of 96, made strong magnets' net moments 14% too large on average, and gave moments to 13 of 22 that have no magnetic order. Its competing phases and elements may have used any of our builds. Put on one zero, their energies agreed within 0.13 meV per atom in nine of ten, but about one magnetic run in fifty ended in another state."}, "notes": ["The moments are spins alone, and a site's is that within a sphere whose radius is about 0.4 of its atom's shortest bond.", "The values with spin–orbit coupling rest on a further run, with no atom moved and the spins started along c. All the others leave it out.", "Moments that are too large can reverse the polarisation's sign, as they do in iron.", "r²SCAN puts the magnetic metals Cr, Fe and Co too low in energy beside many of their compounds, so one that has been made can seem unstable, most of all where that element is among its competing phases.", "In our tests r²SCAN made most magnetic metals' net moments too large, a few by over half. A weak moment can be several times too large, and even a large one may not be real."], "caution": "Some of these results are doubtful; see the notes after them.", "structure": {"cell": {"a": 2.686, "b": 3.662, "c": 5.389}, "sites": [["Co", "1a", 0, 0, 0], ["Ni", "1c", 0, 0, 0.5], ["Pt", "2t", 0.5, 0.5, 0.2505]], "relaxed_in": "r²SCAN", "starting_structure": "a calculated one from the Alexandria database"}, "values": {"magnetic_order": "ferromagnetic", "kind_of_order_is_decided_in_this_method": true, "net_moment_μB_per_formula_unit": 3.75, "magnetisation_T": 0.82, "site_moments_μB": {"Co": 2.23, "Ni": 0.97, "Pt": 0.38}, "spin_polarisation_at_fermi_level_percent": -64, "with_spin_orbit": {"sizes_of_spin_moments_μB": {"Co": 2.22, "Ni": 0.93, "Pt": 0.38}, "net_spin_moment_μB_per_formula_unit": 3.69}, "without_it_on_the_same_k_points": {"sizes_of_spin_moments_μB": {"Co": 2.23, "Ni": 0.95, "Pt": 0.37}, "net_spin_moment_μB_per_formula_unit": 3.71}, "list_of_orders": [{"order": "parallel spins", "energy_meV_per_magnetic_atom": 0}, {"order": "spins opposed in none of the Co–Co pairs at 2.69 Å, none of the Co–Ni pairs at 2.70 Å and all of the Co–Co pairs at 3.66 Å", "energy_meV_per_magnetic_atom": 36}, {"order": "spins opposed in all of the Co–Co pairs at 2.69 Å, none of the Co–Ni pairs at 2.70 Å and none of the Co–Co pairs at 3.66 Å", "energy_meV_per_magnetic_atom": 51}, {"order": "Co opposed to Ni (spins opposed in none of the Co–Co pairs at 2.69 Å, all of the Co–Ni pairs at 2.70 Å and none of the Co–Co pairs at 3.66 Å)", "energy_meV_per_magnetic_atom": 55}]}, "ground_state": {"method": "r²SCAN", "program": "dft", "energy_above_hull_meV_per_atom": 4}, "notes_on_the_results": {"notes": ["By their coarse meshes of k-points, the list's energies can be several meV off.", "The polarisation is averaged over about 0.1 eV, and is negative since it favours the minority spin.", "This is the lowest state found from 14 collinear starts. The list's distances and energies, per Co or Ni atom, are from rougher runs with fewer k-points, on the structure relaxed from parallel spins. With the two compared states relaxed and with the full k-points, the best other state lies 33 meV per Co or Ni atom higher. The list leaves out further states, from +54 up."]}}